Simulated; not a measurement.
{"material": "amorphous SiO₂/largely crystalline HfO₂ with an oxide layer of Nd, at 3.6×10¹⁴ cations/cm²", "family": "thinner and thicker dipole layers between amorphous silica and largely crystalline hafnia", "design": {"dopant": "Nd", "codopant": null, "share": 50, "cations": 4}, "added_cations_1e14_per_cm2": {"Nd": 3.63}, "method": "Learned potentials made this structure. NEP89 quenched the two films, and PET-MAD relaxed them, and then, with every mass set to 25 u, melted the middle of the stack at 5000 K, held it at 3200 K for 4.5 ps, cooled it to 1400 K in 9 ps and then to 100 K, and relaxed it. r²SCAN in our DFT code at 500 eV (PAW, Γ point, dipole correction) then relaxed it for up to 12 steps, towards 0.12 eV/Å. Atoms tagged 0 stayed where the potentials put them, and those tagged 2 moved as one body. The undoped stacks' and crystalline oxides' values were calculated beforehand in our DFT code, with the same PAW files. A threshold shift is the vacuum step of a blank, which is the same stack with a layer of HfO₂, less this stack's. The learned potential is poor for open 4f shells, so it melted La in place of Nd, and only the DFT relaxation tells the two apart. There Nd is trivalent, with its 4f electrons held in the core, so their levels are left out of the gap. The blank's layer has as many cations as this one. What HSE06 adds to the blank is taken from a blank with eight. No cell was tested for whether bonds still join the silica to the hafnia.", "check_against_measurements": "At this dose the method failed its check. With La, Al and Y, mean shifts from the blank were 0.165 V off, where predicting no shift gives 0.166, though the three came out in the measured order. From the stack with no layer, which wasn't the check's zero, they were 0.05 V off. The measured values were interpolated or scaled from other doses, and the other elements and quantities are unchecked at this one. No measured shift was compared for Nd.", "limits": "There is no silicon channel, gate metal or fixed charge, and the layer was put at the interface by hand. The potentials have no explicit long-range electrostatics. PET-MAD's energies favour large dipoles more than r²SCAN's do, so it probably exaggerates differences between layers. The slab's free faces can set its gap. The melt's height is fixed by an assumed volume for each oxide, which the added thickness mostly repeats.", "note": "This is one small glass. Its step scatters from glass to glass by 0.6 to 1.2 V, depending on the layer, so only the mean of many is a prediction. A state's shares are as our DFT code divides it among the atoms, and another division would give other shares.", "caution": "Some of these results are doubtful; see the notes after them.", "zero_of_the_shifts": "The blank only adds HfO₂ to HfO₂, which should shift nothing, yet its vacuum step lies 0.21 ± 0.05 V from that of the stack with no layer, for an unknown cause. So the zero of these shifts is unsure by about that much, and those from the blank were mostly more negative than the measured ones.", "threshold_shift_of_all_cells_V": {"mean": -0.3, "standard_error": 0.073, "cells": 127, "mean_from_the_stack_with_no_layer": -0.086}, "r2SCAN": {"vacuum_step_hafnia_less_silica_eV": 1.077, "slab_gap_eV": 2.355, "highest_filled_state_shares": {"O": 0.95, "Si": 0.0, "Hf": 0.04, "Nd": 0.01}, "lowest_empty_state_shares": {"O": 0.56, "Si": 0.44, "Hf": 0.0, "Nd": 0.0}, "threshold_shift_V": -2.197, "largest_force_left_eV_per_angstrom": 1.166, "dopants": {"Nd": {"effective_coordination_number": 5.23, "oxygen_bond_angstrom": 2.365, "share_of_its_oxygens_on_Si": 0.28, "share_of_its_oxygens_on_Hf": 0.83}}, "Si_O_Si_bridges": 44, "oxygens_on_one_Si": 7, "O_O_bonds": 0}, "HSE06_on_that_structure": {"vacuum_step_hafnia_less_silica_eV": 1.019, "slab_gap_eV": 3.304}, "structure_from_the_learned_potentials": {"cell_angstrom": [10.5, 10.5, 28.0], "elements": "O O O O Si O O Si O O O Si O O Si O O Si O O O O O O O O O O Si O Si O Si O O Si O Si O O O O Si O Si O O Si O O Si Si Si O O Si O O O O O Si Si O Si Si O Si Si Si O O O O O O O O O O O Hf Hf O Hf Hf O O O O O O O O O O O O O Hf O Hf O Hf O O O Hf O O O O Hf O O O O O Hf O Hf O Hf Hf Hf Hf Hf Hf Hf Hf O O O Hf Hf O O Hf O O O Hf O Hf O Nd Nd O Nd Nd O O O O", "tags": "1011110101001111001100110100100110001000100101010101011100000001010010011121111122212121112221212222221212111222111122121121111121221222222211121111111111", "positions_angstrom": [[0.952, 1.724, 10.102], [8.316, 8.392, 5.474], [7.095, 6.807, 14.093], [3.405, 8.072, 11.154], [1.648, 0.68, 14.29], [9.918, 2.682, 12.198], [6.318, 6.711, 5.295], [6.644, 0.882, 11.983], [1.421, 1.264, 5.549], [7.527, 10.018, 12.257], [6.534, 1.057, 5.974], [5.37, 5.598, 5.987], [5.453, 8.434, 9.807], [0.942, 1.94, 14.97], [10.184, 6.718, 11.32], [9.862, 9.139, 16.887], [9.181, 1.003, 5.615], [1.27, 0.757, 8.846], [9.34, 8.018, 11.94], [9.875, 0.115, 11.36], [0.269, 9.429, 5.75], [5.67, 9.144, 5.782], [10.457, 5.577, 12.372], [2.959, 7.53, 8.71], [2.613, 5.385, 7.59], [7.72, 4.687, 12.257], [7.86, 4.992, 8.151], [8.038, 2.604, 7.332], [6.627, 5.75, 12.975], [3.978, 0.631, 5.75], [2.709, 4.539, 6.206], [9.29, 6.247, 10.011], [4.758, 7.231, 10.77], [3.137, 3.019, 6.503], [5.168, 0.045, 8.047], [8.206, 8.943, 8.374], [1.662, 9.746, 9.554], [0.126, 0.5, 6.132], [1.202, 4.577, 5.613], [2.591, 0.856, 7.919], [5.379, 4.868, 13.587], [9.595, 8.329, 7.795], [6.825, 8.054, 6.056], [4.443, 5.857, 9.902], [2.78, 1.459, 6.418], [5.771, 0.526, 10.577], [8.992, 4.563, 5.812], [8.557, 3.43, 11.566], [10.44, 6.802, 5.821], [1.559, 1.083, 12.626], [10.389, 5.257, 6.294], [2.19, 8.242, 9.974], [3.793, 6.082, 8.43], [1.136, 9.605, 14.273], [9.063, 3.706, 10.04], [8.8, 9.424, 11.428], [3.939, 5.173, 5.318], [8.042, 10.459, 7.808], [7.034, 8.044, 7.685], [0.086, 0.824, 7.745], [4.993, 6.322, 7.387], [9.786, 8.22, 6.18], [7.77, 4.099, 6.801], [8.058, 9.16, 9.947], [9.235, 4.966, 9.02], [5.578, 9.95, 9.465], [6.305, 4.276, 6.143], [5.329, 0.082, 6.424], [0.348, 1.414, 11.626], [7.97, 1.132, 6.696], [10.423, 5.112, 7.928], [0.987, 7.402, 10.595], [7.472, 2.192, 11.57], [6.934, 3.374, 18.656], [5.703, 7.043, 22.651], [7.539, 3.728, 15.302], [4.47, 3.668, 19.033], [2.122, 8.661, 16.989], [4.2, 1.906, 17.098], [4.985, 9.442, 16.77], [8.466, 1.791, 20.889], [1.746, 8.788, 22.277], [4.332, 0.04, 21.178], [7.474, 8.372, 17.836], [9.58, 3.541, 21.178], [5.942, 5.247, 18.554], [5.744, 5.286, 20.695], [10.323, 7.024, 18.803], [6.954, 0.128, 18.821], [2.145, 5.526, 17.354], [8.145, 7.037, 22.703], [2.893, 0.039, 22.702], [3.217, 5.29, 20.89], [1.644, 3.224, 18.362], [0.452, 7.041, 22.649], [10.011, 4.607, 16.672], [5.703, 3.539, 22.653], [0.496, 8.787, 20.692], [2.894, 3.539, 22.705], [1.745, 5.289, 22.277], [8.145, 0.038, 22.701], [6.998, 8.788, 22.278], [5.835, 6.788, 11.867], [1.746, 1.787, 22.277], [2.301, 6.04, 14.158], [0.494, 5.29, 20.691], [4.379, 0.032, 19.022], [1.769, 7.917, 15.114], [4.946, 7.029, 19.011], [3.216, 1.79, 20.889], [8.468, 8.788, 20.888], [8.465, 5.29, 20.887], [0.554, 8.933, 18.386], [6.847, 1.604, 16.756], [9.707, 3.555, 19.071], [9.747, 10.456, 19.086], [8.144, 3.54, 22.705], [5.744, 1.781, 20.695], [4.088, 5.68, 14.927], [0.493, 1.78, 20.693], [3.252, 3.833, 17.354], [3.97, 7.685, 14.957], [6.996, 1.787, 22.279], [5.766, 8.872, 18.578], [3.305, 10.498, 17.047], [0.482, 5.126, 18.37], [0.279, 1.76, 18.584], [8.288, 3.487, 17.094], [4.331, 3.54, 21.181], [5.751, 1.731, 18.53], [2.894, 7.039, 22.703], [5.744, 8.787, 20.695], [0.158, 6.851, 15.277], [9.582, 0.04, 21.176], [6.997, 5.289, 22.279], [3.216, 8.789, 20.888], [0.453, 3.541, 22.647], [4.332, 7.041, 21.178], [5.704, 0.04, 22.651], [0.453, 0.039, 22.649], [7.594, 9.575, 15.49], [8.233, 10.396, 17.224], [9.389, 1.686, 17.149], [9.582, 7.04, 21.176], [3.147, 0.418, 15.02], [5.622, 2.626, 15.005], [0.66, 4.457, 14.474], [5.711, 0.987, 13.251], [5.735, 9.154, 14.482], [8.563, 7.146, 16.113], [3.251, 3.825, 15.298], [1.671, 0.317, 18.231], [4.914, 5.097, 16.782], [7.632, 5.522, 17.598]]}, "structure_after_r2SCAN": {"cell_angstrom": [10.5, 10.5, 28.0], "elements": "O O O O Si O O Si O O O Si O O Si O O Si O O O O O O O O O O Si O Si O Si O O Si O Si O O O O Si O Si O O Si O O Si Si Si O O Si O O O O O Si Si O Si Si O Si Si Si O O O O O O O O O O O Hf Hf O Hf Hf O O O O O O O O O O O O O Hf O Hf O Hf O O O Hf O O O O Hf O O O O O Hf O Hf O Hf Hf Hf Hf Hf Hf Hf Hf O O O Hf Hf O O Hf O O O Hf O Hf O Nd Nd O Nd Nd O O O O", "tags": "1011110101001111001100110100100110001000100101010101011100000001010010011121111122212121112221212222221212111222111122121121111121221222222211121111111111", "positions_angstrom": [[0.98, 1.722, 10.113], [8.316, 8.392, 5.474], [6.79, 6.64, 14.061], [3.389, 8.057, 11.13], [1.805, 0.371, 14.131], [9.912, 2.719, 12.201], [6.318, 6.711, 5.295], [6.672, 0.908, 11.901], [1.421, 1.264, 5.549], [7.534, 10.055, 12.217], [6.534, 1.057, 5.974], [5.37, 5.598, 5.987], [5.421, 8.426, 9.762], [1.408, 1.212, 15.47], [10.112, 6.754, 11.189], [9.548, 9.206, 16.45], [9.181, 1.003, 5.615], [1.27, 0.757, 8.846], [9.352, 8.045, 11.888], [9.876, 0.145, 11.316], [0.269, 9.429, 5.75], [5.67, 9.144, 5.782], [10.278, 5.488, 12.1], [2.964, 7.535, 8.683], [2.613, 5.385, 7.59], [7.668, 4.72, 12.121], [7.86, 4.992, 8.151], [8.038, 2.604, 7.332], [6.501, 5.638, 12.87], [3.978, 0.631, 5.75], [2.709, 4.539, 6.206], [9.206, 6.331, 9.884], [4.744, 7.222, 10.726], [3.137, 3.019, 6.503], [5.168, 0.045, 8.047], [8.206, 8.943, 8.374], [1.653, 9.743, 9.532], [0.126, 0.5, 6.132], [1.202, 4.577, 5.613], [2.591, 0.856, 7.919], [5.151, 4.764, 13.148], [9.595, 8.329, 7.795], [6.825, 8.054, 6.056], [4.407, 5.829, 9.893], [2.78, 1.459, 6.418], [5.853, 0.562, 10.477], [8.992, 4.563, 5.812], [8.562, 3.478, 11.538], [10.44, 6.802, 5.821], [1.476, 1.135, 12.688], [10.389, 5.257, 6.294], [2.183, 8.239, 9.949], [3.793, 6.082, 8.43], [1.183, 9.414, 13.902], [9.102, 3.704, 10.009], [8.797, 9.458, 11.412], [3.939, 5.173, 5.318], [8.042, 10.459, 7.808], [7.034, 8.044, 7.685], [0.086, 0.824, 7.745], [4.993, 6.322, 7.387], [9.786, 8.22, 6.18], [7.77, 4.099, 6.801], [8.078, 9.158, 9.934], [9.235, 4.966, 9.02], [5.55, 9.946, 9.456], [6.305, 4.276, 6.143], [5.329, 0.082, 6.424], [0.314, 1.443, 11.624], [7.97, 1.132, 6.696], [10.423, 5.112, 7.928], [0.962, 7.386, 10.511], [7.513, 2.212, 11.535], [6.544, 3.422, 18.228], [5.257, 7.095, 22.186], [7.15, 3.716, 14.836], [4.047, 3.707, 18.561], [1.825, 8.719, 16.697], [3.879, 1.96, 16.616], [4.565, 9.51, 16.45], [8.02, 1.843, 20.424], [1.3, 8.84, 21.812], [3.886, 0.092, 20.713], [7.162, 8.401, 17.518], [9.133, 3.594, 20.713], [5.528, 5.281, 18.105], [5.298, 5.338, 20.23], [9.951, 7.047, 18.272], [6.573, 0.174, 18.392], [1.716, 5.512, 16.693], [7.699, 7.09, 22.238], [2.447, 0.091, 22.237], [2.77, 5.342, 20.425], [1.254, 3.319, 17.911], [0.006, 7.093, 22.184], [9.582, 4.684, 16.192], [5.257, 3.591, 22.188], [0.049, 8.84, 20.227], [2.447, 3.591, 22.24], [1.299, 5.341, 21.812], [7.698, 0.091, 22.236], [6.552, 8.84, 21.814], [5.869, 6.803, 11.764], [1.3, 1.839, 21.812], [2.082, 6.112, 13.709], [0.048, 5.342, 20.226], [3.972, 0.134, 18.582], [1.598, 7.782, 14.903], [4.553, 7.065, 18.532], [2.77, 1.842, 20.424], [8.022, 8.84, 20.423], [8.019, 5.342, 20.422], [0.19, 8.987, 17.99], [6.512, 1.655, 16.342], [9.312, 3.59, 18.575], [9.328, 10.534, 18.611], [7.698, 3.593, 22.24], [5.298, 1.833, 20.23], [3.855, 5.611, 14.465], [0.047, 1.832, 20.228], [2.865, 3.796, 16.856], [3.745, 7.565, 14.756], [6.55, 1.839, 21.814], [5.417, 8.903, 18.148], [2.858, 10.626, 16.742], [0.067, 5.131, 17.897], [-0.051, 1.772, 18.096], [7.879, 3.522, 16.64], [3.884, 3.592, 20.716], [5.39, 1.775, 18.1], [2.447, 7.091, 22.238], [5.298, 8.839, 20.23], [-0.146, 6.882, 14.837], [9.136, 0.092, 20.711], [6.55, 5.341, 21.814], [2.77, 8.841, 20.423], [0.007, 3.593, 22.182], [3.885, 7.093, 20.713], [5.257, 0.092, 22.186], [0.006, 0.092, 22.184], [7.226, 9.565, 15.18], [7.893, 10.45, 16.804], [9.079, 1.751, 16.622], [9.136, 7.092, 20.711], [3.392, 0.196, 14.481], [5.229, 2.593, 14.644], [0.412, 4.694, 14.215], [5.596, 0.977, 13.029], [5.272, 9.239, 14.289], [8.262, 7.216, 15.852], [2.897, 3.812, 14.77], [1.31, 0.299, 18.07], [4.531, 5.0, 16.311], [7.226, 5.556, 17.161]]}, "notes_on_the_results": {"known_limit": "Where our DFT code holds a lanthanide's 4f shell in the core, it uses pslibrary's PAW files with an added f projector. That projector was set by agreement with VASP, so a repeat in VASP isn't wholly independent. "}, "run_times": ["melt and quench of 2 cells with the learned potential PET-MAD, 64 runs (154 atoms): 2,499 to 5,071 s each on 4 vCPUs (AMD EPYC, Intel Xeon).", "r²SCAN relaxation in our DFT code, 127 runs (154 atoms): 107 to 627 s each on 16 vCPUs (AMD EPYC, Intel Xeon).", "HSE06 single point in our DFT code, 4 runs (154 atoms): 523 to 857 s each on 16 vCPUs (AMD EPYC, Intel Xeon)."]}